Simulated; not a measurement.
{"formula": "LaSb2", "space_group": "Cmce", "property": "Seebeck coefficient against doping and temperature", "of": {"carriers": "electrons"}, "method": {"name": "Boltzmann equation at a constant relaxation time, on r²SCAN's bands with spin–orbit coupling and without rVV10", "program": "The DFT code and BoltzTraP2 26.3.1", "known_error": "In our tests on six undoped semimetals at 300 K, it had the wrong sign in four, and missed the measured coefficients by 9 to 177 μV/K. In later tests with the DFT code on ScAs and WSi₂, whose bands overlap by over 1 eV, it had the right signs, and missed their small coefficients by up to 7 μV/K. Our only test on a doped crystal whose bands overlap by over 0.1 eV in r²SCAN was Cu₃SbSe₄, which is really a semiconductor, and there it missed measured coefficients by up to 340 μV/K."}, "notes": ["BoltzTraP2 interpolated the bands from 697 k-points that symmetry leaves distinct, and misses further points near the edges by about 15 meV.", "Each mass is that of one parabolic band with as many electrons and the same conductivity or Seebeck coefficient. Those are of the electrons alone, and count the undoped crystal's own among them.", "While one sign of carrier conducts, the coefficient depends on how the relaxation time changes with energy, and not on its length. The second set of values has scattering in proportion to the density of states, which in doped crystals missed measurements by more, nearly always falling short, and sometimes had the wrong sign. Among undoped semimetals it had the measured sign in CoSi, NbP, NbAs, TaAs and ScAs, but on r²SCAN's bands not in Fe₂VAl.", "Doping only moves the Fermi level in the static crystal's bands, which is crude at 10²¹ per cm³. Phonon drag and polarons are left out, and whether the crystal can be so doped or so heated isn't calculated."], "caution": "Some of these results are doubtful; see the notes after them.", "values": {"seebeck_coefficient_microvolt_per_K": null}, "structure": {"cell": {"a": 6.328, "b": 6.208, "c": 18.738}, "sites": [["La", "8f", 0, 0.1346, 0.1099], ["Sb", "8e", 0.25, 0.3696, 0.25], ["Sb", "8f", 0, 0.1295, 0.4383]], "relaxed_in": "r²SCAN+rVV10", "starting_structure": "a calculated one from the Materials Project"}, "ground_state": {"method": "r²SCAN+rVV10", "program": "dft", "energy_above_hull_meV_per_atom": 0, "magnetic_order": "none"}, "notes_on_the_results": {"notes": ["The interpolation misses further points near the edges by about 15 meV, which is more than our check allows. So the figures are only a guide, and aren't counted as this crystal's values.", "The undoped crystal's own electrons and holes change the coefficient by 10 μV/K or more up to 10²¹ per cm³ at 300 K, up to 10²¹ at 600 K and up to 10²¹ at 900 K, and the second set's often at heavier doping and lower temperature too. Those values hang on the overlap, and on giving electrons and holes the same relaxation time. r²SCAN can close a real gap.", "The bands have an overlap of 0.47 eV, against an overlap of 0.53 eV without spin–orbit coupling. A narrow gap or an overlap can change much with the method, and these results with it. r²SCAN puts empty f bands too low and filled ones too high, so these results would be unreliable if the narrow f bands of La lay near a band edge, which this calculation doesn't tell.", "Within 0.3 eV of their bottom, the conduction bands have minima at a point near k = (0.45, 0.4, 0) (4 valleys), at the zone-boundary point k = (0.5, 0.5, 0.5) (2 valleys, 0.02 eV higher), at the zone-boundary point k = (0.5, 0.5, 0.5) (2 valleys, 0.07 eV higher) and at a point near k = (0.43, 0.24, 0) (4 valleys, 0.08 eV higher). Here k is in the reciprocal axes of the conventional cell. Valleys with a barrier of under 15 meV between them count as one.", "If the real crystal has a gap, even HSE06 may leave it too narrow or closed, since the structure was relaxed without one, which can move the bonds that set it.", "The undoped values hang on the overlap, and the coefficient above all on the assumption that electrons and holes have the same relaxation time.", "The values without an axis are for grains of all orientations side by side. It can conduct under 5% as well along c as it does at best, so the coefficient there is of little use, and a few carriers of the other sign can set it.", "The highest power factor is sought among the dopings of 10¹⁷ to 10²¹ per cm³ that give the coefficient the carriers' own sign, and leave the Fermi level within 0.5 eV of the overlap. At 300 and 600 K it is still rising at one of those limits. At 300, 600 and 900 K its coefficient is under 100 μV/K in size, so the carriers' own conduction of heat would leave a poor thermoelectric."]}, "run_times": {"this_property": ["r²SCAN single point (12 atoms, 24 k-points): 11 s on 4 vCPUs (AMD EPYC).", "r²SCAN single point (12 atoms, 256 k-points): 13 s on 16 vCPUs (AMD EPYC).", "r²SCAN single point with band energies, 4 runs (12 atoms, 196 k-points): from 13 s (bands at 22 k-points) to 36 s (bands at 400 k-points) on 16 vCPUs (AMD EPYC), summing to 89 s.", "r²SCAN+SOC single point with band energies, 6 runs (12 atoms, 196 k-points): from 76 s (bands at 31 k-points) to 2.4 min (bands at 175 k-points) on 16 vCPUs (AMD EPYC), summing to 12 min.", "BoltzTraP2, band interpolation and Boltzmann transport (12 atoms, 16 bands, 697 irreducible k-points): 22 s on 4 vCPUs (AMD EPYC).", "BoltzTraP2, band interpolation and search for valleys (12 atoms, 16 bands, 697 irreducible k-points): 17 s on 4 vCPUs (AMD EPYC).", "Together these used 3.7 vCPU-hours."]}}